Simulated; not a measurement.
{"series": "The ions of TiCl₄₋ₙIₙ, in the gas", "what_changes": "the number of Cl ligands that I replaces, n", "about": "These values are gathered from the members' own records, and the series may have further members that aren't given here. A pair of members is compared in the methods that have both. The methods disagree on it if two put it in opposite orders, each by more than any stated margin, and it's otherwise too close to tell if one is within that margin. Signs are counted likewise. A percentage is null where the mean size is within the margin. Agreement between methods doesn't show that they're right.", "quantities": [{"quantity": "the vertical ionisation energy, in eV", "methods_and_checks": ["Single points in PySCF, in a triple-zeta basis with diffuse functions (quadruple zeta for CCSD(T)), on ωB97X-D3(BJ) structures, with a shared spin–orbit shift and, unless the value is vertical, zero-point energy. A member may never have been made. The check that follows covers only the members that are marked as within it. On 24 measured vertical ionisation energies of transition metals' compounds (d⁰ and d¹⁰ halides and oxides, metallocenes and two carbonyls), ωB97M-V is off by a mean of 0.22 eV (2.3%), which passes the limit of 5% that was set beforehand, as do its trends."], "members": [{"member": "TiCl4", "note": "It's within the check.", "ωB97M-V": 11.83, "PBE0-D3(BJ)": 11.47, "r²SCAN-D4": 11.17, "B2GP-PLYP-D3(BJ)": 11.67, "CCSD(T)": 11.81}, {"member": "TiCl3I", "note": "It's within the check.", "ωB97M-V": 10.02, "PBE0-D3(BJ)": 10.01, "r²SCAN-D4": 9.93, "B2GP-PLYP-D3(BJ)": 10.05, "CCSD(T)": 10.09}, {"member": "TiI4", "note": "It's within the check.", "ωB97M-V": 9.32, "PBE0-D3(BJ)": 9.02, "r²SCAN-D4": 8.85, "B2GP-PLYP-D3(BJ)": 9.11, "CCSD(T)": 9.19}], "agreement": {"margin": 0.05, "all methods": {"on_each_member's_sign": {"agree": 3, "disagree": 0}, "on_each_pair's_order": {"agree": 3, "disagree": 0}}, "PBE0-D3(BJ) against ωB97M-V": {"on_each_member's_sign": {"agree": 3, "disagree": 0}, "on_each_pair's_order": {"agree": 3, "disagree": 0}, "mean_difference": -0.223, "mean_absolute_difference_as_percent_of_the_mean_size": 2.1, "mean_absolute_difference_in_changes_between_members_as_percent_of_their_mean_size": 13.9}, "r²SCAN-D4 against ωB97M-V": {"on_each_member's_sign": {"agree": 3, "disagree": 0}, "on_each_pair's_order": {"agree": 3, "disagree": 0}, "mean_difference": -0.407, "mean_absolute_difference_as_percent_of_the_mean_size": 3.9, "mean_absolute_difference_in_changes_between_members_as_percent_of_their_mean_size": 22.7}, "B2GP-PLYP-D3(BJ) against ωB97M-V": {"on_each_member's_sign": {"agree": 3, "disagree": 0}, "on_each_pair's_order": {"agree": 3, "disagree": 0}, "mean_difference": -0.113, "mean_absolute_difference_as_percent_of_the_mean_size": 1.3, "mean_absolute_difference_in_changes_between_members_as_percent_of_their_mean_size": 9.6}, "CCSD(T) against ωB97M-V": {"on_each_member's_sign": {"agree": 3, "disagree": 0}, "on_each_pair's_order": {"agree": 3, "disagree": 0}, "mean_difference": -0.0267, "mean_absolute_difference_as_percent_of_the_mean_size": 0.7, "mean_absolute_difference_in_changes_between_members_as_percent_of_their_mean_size": 8.0}}}, {"quantity": "the adiabatic ionisation energy, in eV", "methods_and_checks": ["Single points in PySCF, in a triple-zeta basis with diffuse functions (quadruple zeta for CCSD(T)), on ωB97X-D3(BJ) structures, with a shared spin–orbit shift and, unless the value is vertical, zero-point energy. A member may never have been made. Each ion has the lowest form that any start reached. Other isomers weren't searched for, and may lie lower. The check that follows covers only the members that are marked as within it. On 23 measured adiabatic ionisation energies of transition metals' compounds (small oxides, carbonyls, Cp compounds and three monofluorides), ωB97M-V is off by a mean of 0.22 eV (2.9%), which passes the limit of 5% that was set beforehand, as do its trends."], "members": [{"member": "TiCl4", "ωB97M-V": 11.32, "PBE0-D3(BJ)": 11.15, "r²SCAN-D4": 11.11, "B2GP-PLYP-D3(BJ)": 11.29, "CCSD(T)": 11.39}, {"member": "TiCl3I", "ωB97M-V": 9.67, "PBE0-D3(BJ)": 9.71, "r²SCAN-D4": 9.71, "B2GP-PLYP-D3(BJ)": 9.74, "CCSD(T)": 9.76}, {"member": "TiI4", "ωB97M-V": 9.19, "PBE0-D3(BJ)": 9.05, "r²SCAN-D4": 9.05, "B2GP-PLYP-D3(BJ)": 9.08, "CCSD(T)": 9.17}], "agreement": {"margin": 0.05, "all methods": {"on_each_member's_sign": {"agree": 3, "disagree": 0}, "on_each_pair's_order": {"agree": 3, "disagree": 0}}, "PBE0-D3(BJ) against ωB97M-V": {"on_each_member's_sign": {"agree": 3, "disagree": 0}, "on_each_pair's_order": {"agree": 3, "disagree": 0}, "mean_difference": -0.09, "mean_absolute_difference_as_percent_of_the_mean_size": 1.2, "mean_absolute_difference_in_changes_between_members_as_percent_of_their_mean_size": 9.9}, "r²SCAN-D4 against ωB97M-V": {"on_each_member's_sign": {"agree": 3, "disagree": 0}, "on_each_pair's_order": {"agree": 3, "disagree": 0}, "mean_difference": -0.103, "mean_absolute_difference_as_percent_of_the_mean_size": 1.3, "mean_absolute_difference_in_changes_between_members_as_percent_of_their_mean_size": 11.7}, "B2GP-PLYP-D3(BJ) against ωB97M-V": {"on_each_member's_sign": {"agree": 3, "disagree": 0}, "on_each_pair's_order": {"agree": 3, "disagree": 0}, "mean_difference": -0.0233, "mean_absolute_difference_as_percent_of_the_mean_size": 0.7, "mean_absolute_difference_in_changes_between_members_as_percent_of_their_mean_size": 8.5}, "CCSD(T) against ωB97M-V": {"on_each_member's_sign": {"agree": 3, "disagree": 0}, "on_each_pair's_order": {"agree": 3, "disagree": 0}, "mean_difference": 0.0467, "mean_absolute_difference_as_percent_of_the_mean_size": 0.6, "mean_absolute_difference_in_changes_between_members_as_percent_of_their_mean_size": 5.2}}}, {"quantity": "the adiabatic electron affinity, in eV", "methods_and_checks": ["Single points in PySCF, in a triple-zeta basis with diffuse functions (quadruple zeta for CCSD(T)), on ωB97X-D3(BJ) structures, with a shared spin–orbit shift and, unless the value is vertical, zero-point energy. A member may never have been made. Each ion has the lowest form that any start reached. Other isomers weren't searched for, and may lie lower. The check that follows covers only the members that are marked as within it. On 36 measured adiabatic electron affinities of transition metals' compounds (mostly oxides and carbonyls, with only two halides), ωB97M-V is off by a mean of 0.20 eV (9.8%), which passes the limit of 12% that was set beforehand, as do its trends."], "members": [{"member": "TiCl4", "note": "ωB97M-V is 0.38 eV from CCSD(T) for this value, so the main value is unsure. CCSD(T) is unsure, since its triples move it by 0.69 eV for this value.", "ωB97M-V": 3.11, "PBE0-D3(BJ)": 2.84, "r²SCAN-D4": 2.45, "B2GP-PLYP-D3(BJ)": 2.64, "CCSD(T)": 2.73}, {"member": "TiCl3I", "note": "ωB97M-V is 0.45 eV from CCSD(T) for this value, so the main value is unsure. CCSD(T) is unsure, since its triples move it by 0.74 eV for this value.", "ωB97M-V": 3.25, "PBE0-D3(BJ)": 2.95, "r²SCAN-D4": 2.56, "B2GP-PLYP-D3(BJ)": 2.66, "CCSD(T)": 2.8}, {"member": "TiI4", "note": "ωB97M-V is 0.63 eV from CCSD(T) for this value, so the main value is unsure. CCSD(T) is unsure, since its triples move it by 0.87 eV for this value.", "ωB97M-V": 3.53, "PBE0-D3(BJ)": 3.15, "r²SCAN-D4": 2.8, "B2GP-PLYP-D3(BJ)": 2.53, "CCSD(T)": 2.89}], "agreement": {"margin": 0.05, "all methods": {"on_each_member's_sign": {"agree": 3, "disagree": 0}, "on_each_pair's_order": {"agree": 0, "disagree": 2, "too_close_to_tell": 1}}, "PBE0-D3(BJ) against ωB97M-V": {"on_each_member's_sign": {"agree": 3, "disagree": 0}, "on_each_pair's_order": {"agree": 3, "disagree": 0}, "mean_difference": -0.317, "mean_absolute_difference_as_percent_of_the_mean_size": 9.6, "mean_absolute_difference_in_changes_between_members_as_percent_of_their_mean_size": 26.2}, "r²SCAN-D4 against ωB97M-V": {"on_each_member's_sign": {"agree": 3, "disagree": 0}, "on_each_pair's_order": {"agree": 3, "disagree": 0}, "mean_difference": -0.693, "mean_absolute_difference_as_percent_of_the_mean_size": 21.0, "mean_absolute_difference_in_changes_between_members_as_percent_of_their_mean_size": 16.7}, "B2GP-PLYP-D3(BJ) against ωB97M-V": {"on_each_member's_sign": {"agree": 3, "disagree": 0}, "on_each_pair's_order": {"agree": 0, "disagree": 2, "too_close_to_tell": 1}, "mean_difference": -0.687, "mean_absolute_difference_as_percent_of_the_mean_size": 20.8, "mean_absolute_difference_in_changes_between_members_as_percent_of_their_mean_size": 126.2}, "CCSD(T) against ωB97M-V": {"on_each_member's_sign": {"agree": 3, "disagree": 0}, "on_each_pair's_order": {"agree": 3, "disagree": 0}, "mean_difference": -0.49, "mean_absolute_difference_as_percent_of_the_mean_size": 14.9, "mean_absolute_difference_in_changes_between_members_as_percent_of_their_mean_size": 61.9}}}, {"quantity": "the peak of the total cross section for ionisation by electrons, in Å²", "methods_and_checks": ["The binary-encounter-Bethe (BEB) model, on PySCF's Hartree–Fock orbitals with its threshold moved to DFT's ionisation energy, or on G₀W₀'s levels from ωB97X-D3(BJ). Both have core potentials beyond Ne. On 1 measured peak cross section of a transition metal's compound, BEB on Hartree–Fock's levels is off by 0.30 Å² (2.0%), but that is too few to judge."], "members": [{"member": "TiCl4", "BEB on Hartree–Fock's levels": 14.7, "BEB on G₀W₀'s levels": 16.5}, {"member": "TiCl3I", "BEB on Hartree–Fock's levels": 16.6, "BEB on G₀W₀'s levels": 18.6}, {"member": "TiI4", "BEB on Hartree–Fock's levels": 23.4, "BEB on G₀W₀'s levels": 25.6}], "agreement": {"BEB on G₀W₀'s levels against BEB on Hartree–Fock's levels": {"on_each_member's_sign": {"agree": 3, "disagree": 0}, "on_each_pair's_order": {"agree": 3, "disagree": 0}, "mean_difference": 2.0, "mean_absolute_difference_as_percent_of_the_mean_size": 11.0, "mean_absolute_difference_in_changes_between_members_as_percent_of_their_mean_size": 4.6}}}, {"quantity": "the mean static electronic polarisability, in Å³", "methods_and_checks": ["ωB97M-V without its VV10 term, in PySCF, with all electrons in x2c-TZVPPall and diffuse functions. The polarisability is the electronic part alone, from the dipole in small static fields. The check that follows covers only the members that are marked as within it. On 16 measured polarisabilities (of hydrides, halides, three metallocenes and OsO4), ωB97M-V is off by a mean of 0.31 Å³ (3.6%), which passes the limit of 6% that was set beforehand, as do its trends."], "members": [{"member": "TiCl4", "ωB97M-V": 13.9}, {"member": "TiCl3I", "ωB97M-V": 17.2}, {"member": "TiI4", "ωB97M-V": 27.1}]}]}